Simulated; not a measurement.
{"formula": "LiScNiGe", "space_group": "F-43m", "property": "effective masses", "method": {"name": "r²SCAN without spin–orbit coupling or phonons, as the bare bands' conductivity masses, averaged over each edge's carriers at 300 K", "program": "The DFT code and BoltzTraP2 26.3.1", "known_error": "We have no test on the edges of a gap that may lie between d levels, whose masses depend strongly on the functional."}, "notes": ["The distance to the next band is the least at one k-point, among the states within 0.1 eV of the edge.", "Coordinates of k are in the reciprocal axes of the conventional cell.", "The remaining notes are on the crystal's structure and ground state.", "In an intermetallic compound, boride, carbide or silicide of a transition metal, the gap in r²SCAN can be too wide as well as too narrow."], "values": {"electron_mass_mₑ": 0.89, "electron_density_of_states_mass_mₑ": 4.0, "effective_density_of_conduction_states_at_300_K_per_cm3": 2e+20, "conduction_bottom_at": "near k = (0.53, 0, 0)", "distance_to_the_next_conduction_band_eV": 1.42, "hole_mass_mₑ": 0.41, "hole_density_of_states_mass_mₑ": 2.3, "effective_density_of_valence_states_at_300_K_per_cm3": 8.9e+19, "valence_top_at": "near k = (0.23, 0.23, 0)", "distance_to_the_next_valence_band_eV": 0.26}, "structure": {"cell": {"a": 6.014}, "sites": [["Li", "4a", 0, 0, 0], ["Sc", "4c", 0.25, 0.25, 0.25], ["Ni", "4b", 0.5, 0.5, 0.5], ["Ge", "4d", 0.75, 0.75, 0.75]], "relaxed_in": "r²SCAN", "starting_structure": "a calculated one from the Open Quantum Materials Database"}, "ground_state": {"method": "r²SCAN", "program": "dft", "energy_above_hull_meV_per_atom": 5, "magnetic_order": "none"}, "run_times": {"this_property": ["r²SCAN single point with band energies, 7 runs (4 atoms, 432 k-points): from 3 s (bands at 1 k-point) to 13 s (bands at 320 k-points) on 4 vCPUs (AMD EPYC), summing to 62 s.", "BoltzTraP2, band interpolation and Boltzmann transport (4 atoms, 4 bands, 698 irreducible k-points): 39 s on 4 vCPUs (AMD EPYC).", "Together these used 6.7 vCPU-minutes."]}}